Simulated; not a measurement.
{"formula": "LaP3O9", "space_group": "C222_1", "property": "band gap", "method": {"name": "HSE06, without phonons or spin–orbit coupling, but for the values that name the coupling", "program": "dft"}, "notes": ["Coordinates of k are in the reciprocal axes of the conventional cell."], "caution": "The crystal's structure or ground state is in some doubt; see the notes after the results.", "structure": {"cell": {"a": 8.678, "b": 11.316, "c": 7.424}, "sites": [["La", "4a", 0.1266, 0, 0], ["P", "4a", 0.7474, 0, 0], ["P", "8c", 0.0076, 0.3262, 0.4511], ["O", "4b", 0, 0.3768, 0.25], ["O", "8c", 0.023, 0.1976, 0.0436], ["O", "8c", 0.1383, 0.3917, 0.9598], ["O", "8c", 0.1501, 0.3726, 0.5356], ["O", "8c", 0.1565, 0.0194, 0.6658]], "relaxed_in": "r²SCAN", "starting_structure": "a measured one from the Crystallography Open Database"}, "values": {"band_gap_eV": 7.5, "gap_type": "direct", "valence_top_at": "Γ", "conduction_bottom_at": "Γ", "least_direct_gap_eV": 7.5, "band_gap_with_spin_orbit_eV": 7.47}, "ground_state": {"method": "r²SCAN", "program": "dft", "energy_above_hull_meV_per_atom": 0, "band_gap_eV": 5.55, "magnetic_order": "none"}, "notes_on_the_results": {"notes": ["The valence bands are as high at the zone-boundary point k = (0, 0, 0.5), to within 0.01 eV.", "The gap with spin–orbit coupling is HSE06's, less the 0.03 eV that the coupling takes from the gap in r²SCAN on this structure.", "The remaining notes are on the crystal's structure and ground state.", "Learned potentials relaxed some other structures of this formula and put them higher, and DFT didn't calculate them, so one may still be lower."], "on_the_method": {"known_error": "In our tests on 19 crystals other than halides to which it gave over 6 eV, HSE06 missed the measured gap, mostly an edge of absorption, by 0.65 eV on average, and was usually too narrow."}}, "run_times": {"this_property": ["HSE06 single point with band energies (26 atoms, 3×3×3 k-mesh, bands at 1 k-point): 73 s on 16 vCPUs (Intel Xeon).", "r²SCAN+SOC single point with band energies (26 atoms, 36 k-points, with a search for the band edges): 5.5 min on 16 vCPUs (AMD EPYC).", "Together these used 1.8 vCPU-hours.", "Of these, the runs added for a study of the band edges with spin–orbit coupling used 88 vCPU-minutes."]}}